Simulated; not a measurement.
{"formula": "Co3Al2Si3", "space_group": "P-1", "property": "Bader charges", "method": {"name": "r²SCAN, with Bader's analysis of the density", "program": "our DFT code", "known_error": "In our tests on over 100 crystals, our DFT code's and VASP's mean charges of an element differed by 0.01 e in the median, and by about 0.3 e at most, in perchlorates, where our DFT code's match a calculation with all the electrons."}, "notes": ["Sites are numbered by element in the order of the structure's list, and are given only where an element's atoms differ by 0.05 e or more.", "A Bader charge is not an oxidation state: in a salt it's usually smaller, and in an alloy it also counts how the atoms share the space.", "Our own script averages the atoms' charges, and gives any maximum of the density on a bond between two like atoms of a non-metal or metalloid to those atoms.", "Electrons between the atoms, as in an electride, count as an atom's unless the density has a maximum there.", "The remaining notes are on the crystal's structure and ground state.", "r²SCAN puts the magnetic metals Cr, Fe and Co too low in energy beside many of their compounds, so one that has been made can seem unstable, most of all where that element is among its competing phases."], "caution": "The crystal's structure or ground state is in some doubt; see the notes after the results.", "values": {"mean_charges_e": {"Co": -1.33, "Al": 1.99, "Si": 0.01}, "charges_of_unlike_sites_e": {"Co1": -0.86, "Co2": -2.14, "Co3": -1.0, "Al1": 1.93, "Al2": 2.04, "Si1": -0.13, "Si2": 0.2, "Si3": -0.05}, "mean_basin_volumes_Å3": {"Co": 14.9, "Al": 5.7, "Si": 13.4}}, "structure": {"cell": {"a": 4.662, "b": 6.259, "c": 7.346, "alpha": 97.48, "beta": 108.44, "gamma": 103.81}, "sites": [["Co", "2i", 0.0152, 0.2998, 0.4148], ["Co", "2i", 0.1374, 0.3191, 0.0622], ["Co", "2i", 0.3838, 0.0071, 0.2219], ["Al", "2i", 0.0904, 0.65, 0.2767], ["Al", "2i", 0.3956, 0.675, 0.0083], ["Si", "2i", 0.1497, 0.9884, 0.8709], ["Si", "2i", 0.2701, 0.0468, 0.5127], ["Si", "2i", 0.4569, 0.5903, 0.6474]], "relaxed_in": "r²SCAN", "starting_structure": "a guess, made by putting other elements into another crystal's structure, and relaxing or resizing it with learned potentials"}, "ground_state": {"method": "r²SCAN", "program": "our DFT code", "energy_above_hull_meV_per_atom": 113, "magnetic_order": "ferromagnetic", "kind_of_order_is_decided_in_this_method": false}, "notes_on_the_results": {"notes": ["The remaining notes are on the crystal's structure and ground state.", "The magnetic order is undecided, since the lowest states are too close to rank with confidence. DFT often gives a metal weak moments that the real one lacks, so this one's may not be real."]}, "run_times": {"this_property": ["Our DFT code, r²SCAN single point with Bader charges (16 atoms, 560 k-points, spin-polarised): 2.3 min on 16 vCPUs (AMD EPYC)."]}}